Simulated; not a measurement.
{"formula": "Bi2TeSeBr2", "space_group": "P3m1", "property": "refractive index and optical absorption", "method": {"name": "r²SCAN+rVV10 by independent particles, moved to HSE06's gap, without excitons, local fields, phonons or spin–orbit coupling", "program": "dft", "known_error": "In our test on PbTe, whose gap spin–orbit coupling nearly closes, this method falsely made it a solar cell of 28% efficiency."}, "notes": ["Local fields would lower the index and the absorption most for light polarised perpendicular to its layers. In our tests on four layered semiconductors, that index less the one within the layers was 0.2 to 0.6 too high, so a large birefringence may be half the real one, and a small one many times too small or of the wrong sign. If p, d or f levels of Bi and Te form a band edge, spin–orbit coupling mixes them, which can brighten a weak or forbidden transition, though not one that parity forbids, and can shrink the spread between polarisations.", "The onsets share the error of HSE06's gap. In our tests on 56 compounds of Tl, Pb or Bi, HSE06 without spin–orbit coupling missed the measured gap by 0.5 eV on average, and was usually too wide.", "The remaining notes are on the crystal's structure and ground state.", "The ground state's two gaps alone don't show whether spin–orbit coupling has inverted the bands.", "Without spin–orbit coupling, the gap in r²SCAN+rVV10 of a compound of Pb, Bi or Po can be far wider than the real one, as it is in PbTe and Bi₂Te₃.", "With spin–orbit coupling a gap in r²SCAN+rVV10 is usually too narrow, unless the bands are inverted, so it needn't be nearer the real one than the gap without."], "caution": "Some of these results are doubtful; see the notes after them.", "values": {"refractive_index_at_long_wavelengths": 3.02, "electronic_permittivity": 9.12, "refractive_index_at_589_nm": 3.52, "refractive_index_at_589_nm_by_polarisation": {"across c": 3.66, "along c": 3.23}, "birefringence_at_long_wavelengths": 0.237, "birefringence_at_589_nm": 0.423, "abbe_number": null, "onset_of_direct_absorption_at_1_per_μm_eV": 1.64, "onset_above_band_gap_eV": 0.1, "onset_of_direct_absorption_at_10_per_μm_eV": 2.65, "direct_absorption_at_589_nm_per_μm": 1.2, "efficiency_of_an_ideal_solar_cell_0.5_μm_thick_by_direct_absorption_percent": 23.6}, "structure": {"cell": {"a": 4.204, "c": 13.073}, "sites": [["Bi", "1a", 0, 0, 0], ["Bi", "1b", "1/3", "2/3", 0.4808], ["Te", "1a", 0, 0, 0.6167], ["Se", "1b", "1/3", "2/3", 0.1145], ["Br", "1c", "2/3", "1/3", 0.3358], ["Br", "1c", "2/3", "1/3", 0.8541]], "relaxed_in": "r²SCAN+rVV10", "starting_structure": "a calculated one from the Open Quantum Materials Database"}, "ground_state": {"method": "r²SCAN+rVV10", "program": "dft", "energy_above_hull_meV_per_atom": 9, "magnetic_order": "none"}, "notes_on_the_results": {"notes": ["Spin–orbit coupling takes much of HSE06's gap, so this spectrum, which lacks it, may be far from the real one.", "Every transition is moved up by 0.28 eV, which makes the least direct gap 1.60 eV, as in HSE06. The band gap in HSE06 is 1.54 eV, and without phonons nothing is absorbed between the two.", "The transition across r²SCAN+rVV10's least direct gap, at Γ, is weak: its Kane energy 2|p|²/m is 0.51 eV, as a mean over polarisations (0.00 across c and 1.5 along c). The first transition at that point whose mean Kane energy is 1 eV or more lies 1.14 eV higher.", "Some polarisation reaches 1 per μm at 1.60 eV, and at 1.73 eV all of them do, a spread of 0.13 eV. By axis, it is first reached at 1.73 eV across c and 1.60 eV along c.", "Up to 9 eV, the mean ε₂, smoothed by 0.1 eV, has peaks of 19 at 4.4 eV and 2.0 at 7.5 eV.", "Light of 589 nm lies above the direct gap, so the index there is the real part of a complex one, which we haven't tested and which can change fast with the wavelength. The mean index rises by 0.6039 from 656 to 486 nm, for an Abbe number of 4.2, which doesn't count, since the crystal absorbs at or near those wavelengths.", "Sunlight (AM1.5G) offers 27.7 mA/cm² above the band gap of 1.54 eV, of which a film 500 nm thick on a mirror, with no reflection at its front, absorbs 20.8 by direct transitions. With only the radiative loss of a perfect absorber with that gap, a film's efficiency would be 23.6%.", "Spin–orbit coupling, which is left out, narrows the least direct gap by 1.02 eV, and may move the onsets by as much. The absorption at 589 nm could then be much stronger. A solar cell's efficiency could be far from this one."]}, "run_times": {"this_property": ["HSE06 single point with band energies (6 atoms, 98 k-points, bands at 1 k-point): 35 s on 16 vCPUs (Intel Xeon).", "r²SCAN+rVV10 single point with independent-particle optics (6 atoms, 144 k-points, 73 bands, k·p interpolation between the k-points): 33 s on 4 vCPUs (Intel Xeon).", "r²SCAN+rVV10 single point with independent-particle optics (6 atoms, 144 k-points, 1 k-point for the optics, 11 empty bands): 29 s on 4 vCPUs (Intel Xeon).", "Together these used 13 vCPU-minutes."]}}